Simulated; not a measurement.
{"step": "CH3NHCHCH2* → CH3NHCCH2* + H*", "face": "CoSi(100)", "about": "Part of a network of reactions for the thermal atomic layer deposition of CoSi on itself. The slab was cut from the crystal at rev-vdW-DF2's lattice (a = 4.419 Å), and is 7.5 Å thick, with its lowest 50% of atoms held and Co and Si outermost. In rev-vdW-DF2 it had the lowest surface energy, by only 1 to 3%, of 29 endings of 6 low-index faces that aren't polar, each in its smallest cell, at chemical potentials midway between those of the film's equilibria with its two neighbouring solids. In rev-vdW-DF2's tests of this slab with Cl, CO and an adatom, a finer k-mesh than the energies' moved an energy of adsorption by up to 0.008 eV (0.5%), a wider cell (where the site was the same) by 0.005 eV (0.3%), and more held layers by 0.01 eV (0.7%), where the percentages are of those energies' mean size. The clean slab has no moment in rev-vdW-DF2, but r²SCAN+rVV10 has a magnetic state that is 20 meV an atom lower, which isn't used.", "method": "Plane-wave PAW DFT in our DFT code. rev-vdW-DF2 made the structures and vibrations, from starts that learned potentials proposed, and r²SCAN+rVV10, optB88-vdW and RPBE are single points on those structures. optB88-vdW is close kin to rev-vdW-DF2, so their agreement shows little, and RPBE has no dispersion, so it binds large fragments too weakly. A star marks what is adsorbed. Each fragment is alone in its cell on a clean face, where a film that grows is crowded and rough. Energies are electronic, with no zero-point energy unless they say so. The slab is Co48Si48, with its lowest 48 atoms held, in a cell of 1.17 nm² by 25 Å, with a dipole correction. Its k-mesh is 2×2 shifted for structures and 3×3 for energies, which are extrapolated from a Gaussian smearing of 0.2 eV. Each energy had a search for lower electronic states. rev-vdW-DF2's also tested for a magnet, and the other methods have spin only where it found one. Wavenumbers are with the slab held still, so by the reduced mass the stretch of a bond to one of its atoms is too low, by up to about half where that atom is much the lighter. Reactants and products are each at their lowest found, and apart, from runs that aren't among those timed here. Free molecules and solids were relaxed in rev-vdW-DF2 too, in cells and meshes of their own, and each method has one cutoff for them and the slab. Atoms count as bonded within 1.22 times the sum of their covalent radii plus 0.1 Å, and hollows of different stacking aren't told apart.", "search": "The learned potential PET-MAD began 18 scans and 40 guesses with the bonds half made, and refined the lowest, which it also tried at 24 other places. Another learned potential climbed from 32 copies of the lowest tops. DFT tried 3 of the lowest paths, and a lower one may exist. Moves between sites and conformers are taken to be faster than the step. One calculator jumped between all these structures, which is the likely cause of any warning on its trajectory's energy.", "known_errors": ["Against 15 barriers of small molecules on Ru, Rh, Ir and NiAl, derived from measurements (three are those of functionals that match molecular beams, one of them RPBE), the mean absolute error was 0.41 eV (46% of the mean size) in rev-vdW-DF2, 0.50 (55%) in r²SCAN+rVV10, 0.35 (39%) in optB88-vdW and 0.16 (18%) in RPBE. On average rev-vdW-DF2 put the 7 from the gas 0.56 eV (77%) too low, the 5 splittings on the surface 0.29 eV (31%) too low and the 3 recombinations 0.28 eV (22%) too high. In rev-vdW-DF2, 29 differences between them of over 0.2 eV (0.87 on average) were 58% off, and 86% had the right sign. So rev-vdW-DF2 missed our pass mark (0.2 eV and 25%, with differences under 50% off and 85% right in sign). RPBE met it. Trends between faces are barely tested. No measured case had a halogen, a precursor or a large ligand, or was on Mo or a silicide.", "A random 162 steps were searched again on PET-MAD alone, about three times as hard and from another seed. In rev-vdW-DF2 its top was over 0.1 eV lower (about 14% of a typical barrier) in 24, and that much higher in 11. Only 10 of the lower ones were converged saddles that lead to the products, and those were at most 0.5 eV lower.", "As a test of the program alone, VASP made r²SCAN+rVV10 single points on the same structures for 1099 steps of smaller fragments without spin. Its barriers differed from our DFT code's by a mean 0.004 eV (0.6% of their mean size), and by at most 0.03."], "outcome": "The top is a saddle that was converged on DFT's forces, with a negative curvature along its mode. DFT relaxations from its two sides gave the structures before and after it. Those could stop at 0.05 eV/Å, so either may be a shelf and no true minimum.", "top_above_the_reactants_eV": {"rev-vdW-DF2": 0.87, "r²SCAN+rVV10": 0.88, "optB88-vdW": 0.91, "RPBE": 0.73, "range": "0.18 eV, 21% of their mean size (0.04 eV without RPBE)"}, "top_above_the_free_molecule_eV": {"rev-vdW-DF2": -0.94, "r²SCAN+rVV10": -1.15, "optB88-vdW": -0.85, "RPBE": 0.03, "range": "1.18 eV, 159% of their mean size (0.30 eV without RPBE)", "signs": "too near zero to tell"}, "reaction_energy_eV": {"rev-vdW-DF2": 0.48, "r²SCAN+rVV10": 0.51, "optB88-vdW": 0.46, "RPBE": 0.4, "range": "0.11 eV, 24% of their mean size (0.05 eV without RPBE)", "signs": "agree"}, "rates": {"about": "By transition-state theory, at kT/h over the highest in free energy of the top and the two sides, with no tunnelling, diffusion or count of equivalent paths. Where two fragments meet, a constant is per site, and is to be multiplied by both coverages. The adsorbate's atoms vibrate harmonically on a rigid slab, with imaginary modes and those under 50 cm⁻¹ raised to that, which understates the entropy of what is loosely bound.", "°C": [200, 300, 400], "forward": {"rev-vdW-DF2_zero_point_change_to_the_top_eV": -0.18, "rev-vdW-DF2_prefactor_over_the_top_at_300_°C_per_s": "3.4e+13", "log10_rate_constant_per_s": {"rev-vdW-DF2": [6.0, 7.4, 8.4], "r²SCAN+rVV10": [6.0, 7.4, 8.4], "optB88-vdW": [5.6, 7.1, 8.1], "RPBE": [7.5, 8.6, 9.5], "range": [1.9, 1.5, 1.4], "range_without_RPBE": [0.4, 0.3, 0.3]}}, "backward": {"rev-vdW-DF2_zero_point_change_to_the_top_eV": -0.02, "rev-vdW-DF2_prefactor_over_the_top_at_300_°C_per_s": "1.5e+13", "log10_rate_constant_per_s": {"rev-vdW-DF2": [9.1, 9.9, 10.4], "r²SCAN+rVV10": [9.3, 10.0, 10.5], "optB88-vdW": [8.5, 9.3, 9.9], "RPBE": [9.7, 10.3, 10.8], "range": [1.2, 1.0, 0.9], "range_without_RPBE": [0.8, 0.7, 0.6]}}, "from_the_gas": {"about": "Of an ideal gas that is trapped at every collision, and then either leaves or takes this step, on 15 sites a nm².", "collisions_per_site_and_s_at_10_Pa": [11000.0, 9700.0, 9000.0], "log10_chance_per_collision": {"rev-vdW-DF2": [0.0, 0.0, 0.0], "r²SCAN+rVV10": [0.0, 0.0, 0.0], "optB88-vdW": [0.0, 0.0, 0.0], "RPBE": [-4.4, -4.4, -4.3], "range": [4.4, 4.4, 4.3], "range_without_RPBE": [0.0, 0.0, 0.0]}}}, "in_rev-vdW-DF2": {"apart": {"CH3NHCHCH2*": "C to 1 Co (×2); N to 1 Si", "CH3NHCCH2*": "C to 1 Co; C to 1 Co and 1 Si", "H*": "H to 1 Co and 1 Si"}, "along_the_path": {"before": {"eV_against_the_top_on_the_structures_mesh": -0.11, "parting_C4–H5_Å": 1.19, "bonded": "C to 1 Si; C to 1 Co; H to 1 Co"}, "top": {"eV_against_the_top_on_the_structures_mesh": 0.0, "parting_C4–H5_Å": 1.53, "bonded": "C to 1 Si; C to 1 Co; H to 1 Co"}, "after": {"eV_against_the_top_on_the_structures_mesh": -0.19, "parting_C4–H5_Å": 2.19, "bonded": "C to 1 Si; C to 1 Co and 1 Si; H to 1 Co and 1 Si"}}, "at_the_top": {"bonds_to_the_slab_Å": {"C1–Si(s)": [1.99], "C4–Co(s)": [1.9], "H5–Co(s)": [1.53]}, "own_bonds_Å": {"C1–C4": 1.47, "C4–N6": 1.33, "N6–C8": 1.46}, "bader_charge_e": -0.39, "bader_charges_e": {"C1": -0.52, "C4": 0.39, "N6": -1.12, "C8": 0.34}, "work_function_eV": {"clean": 4.79, "with_it": 3.81}, "d_band_centre_of_the_bonded_atoms_when_clean_eV": -1.05, "largest_move_of_a_slab_atom_Å": 0.16, "wavenumbers_cm-1": "714i 50 80 144 156 211 242 304 423 547 595 646 649 713 924 960 1046 1071 1093 1162 1354 1398 1427 1435 1448 1501 1826 2929 2967 3006 3037 3050 3335", "structure_Å": "C1 0.00 0.00 2.04; H2 -0.38 0.70 2.79; H3 -0.42 -1.01 2.17; C4 1.45 0.00 1.77; H5 2.00 -1.38 1.44; N6 2.28 0.74 2.50; H7 3.23 0.85 2.12; C8 1.91 1.63 3.59; H9 1.31 1.09 4.34; H10 2.83 1.99 4.07; H11 1.34 2.50 3.22; Si(s) -0.34 0.38 0.11; Co(s) 1.92 -0.69 0.07"}}, "notes": ["No barrier was sought between the gas and its adsorbed state."], "run_times": ["a search for a fragment's poses with the learned potential PET-MAD (107 atoms): 721 s on 16 vCPUs (AMD EPYC).", "a search for a step's saddles with the learned potential PET-MAD (107 atoms): 1,048 s on 16 vCPUs (AMD EPYC).", "rev-vdW-DF2 search for a saddle and its ends in our DFT code, with the learned potential PET-MAD choosing the steps (107 atoms): 710 s on 16 vCPUs (AMD EPYC).", "rev-vdW-DF2 relaxation of a slab in our DFT code (96 atoms): 26 s on 16 vCPUs (AMD EPYC).", "rev-vdW-DF2 single point on a slab in our DFT code, with a search for lower electronic states, 3 runs (96 to 107 atoms): 18 to 546 s each on 16 vCPUs (AMD EPYC).", "r²SCAN+rVV10 single point on a slab in our DFT code, with a search for lower electronic states, 2 runs (96 to 107 atoms): 173 to 193 s each on 16 vCPUs (AMD EPYC).", "optB88-vdW single point on a slab in our DFT code, with a search for lower electronic states, 2 runs (96 to 107 atoms): 42 to 49 s each on 16 vCPUs (AMD EPYC).", "RPBE single point on a slab in our DFT code, with a search for lower electronic states, 2 runs (96 to 107 atoms): 36 to 59 s each on 16 vCPUs (AMD EPYC).", "searches for saddles and their ends with a learned potential, and not DFT (107 atoms): 8 s on one shared H100.", "rev-vdW-DF2 force constants of an adsorbate by finite differences in our DFT code, 2 runs (107 atoms): 484 to 561 s each on 16 vCPUs (AMD EPYC)."]}